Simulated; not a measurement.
{"formula": "Sr16Cu8O23", "space_group": "P-1", "property": "surface energy and band edges", "of": {"face": "(0 0 1)", "terminations": ["O, with Sr4Cu2O4 at 1.30 Å beneath it as cut", "Sr4Cu2O4, with 2 O at 1.34 Å, Sr4Cu2O4 at 2.64 Å, 2 O at 3.94 Å, Sr4Cu2O4 at 5.25 Å and 2 O at 6.54 Å beneath it as cut"]}, "method": {"name": "r²SCAN on a slab, with HSE06 for the band edges that are marked so", "program": "dft"}, "notes": ["The cut breaks 15.1 Sr–O (2.55 to 2.65 Å) and 1.5 Cu–O (1.96 Å) bonds per nm², for the two new faces together.", "The slab's two sides differ, so its energy and stress are their means, and any pair of numbers is in the order of the terminations.", "The slab is bare and stoichiometric. A learned potential (PET-OMat) chose its cut and starting positions, from which r²SCAN relaxed it, with its middle held.", "The remaining notes are on the crystal's structure and ground state.", "r²SCAN binds monovalent Cu in oxides too weakly against divalent Cu and the metal, by about 0.1 eV for each Cu atom in our test against measurement. So it makes Cu₂O unstable against CuO and Cu, though the real one is stable.", "r²SCAN can choose the wrong magnetic order, or give one to a crystal that really has none."], "caution": "Some of these results are doubtful; see the notes after them.", "structure": {"cell": {"a": 6.832, "b": 10.105, "c": 11.248, "alpha": 106.57, "beta": 98.12, "gamma": 105.87}, "sites": [["Sr", "2i", 0.0305, 0.7411, 0.3748], ["Sr", "2i", 0.0927, 0.3861, 0.3775], ["Sr", "2i", 0.1553, 0.8632, 0.1251], ["Sr", "2i", 0.2065, 0.5093, 0.1283], ["Sr", "2i", 0.2818, 0.9914, 0.8742], ["Sr", "2i", 0.3418, 0.6412, 0.8713], ["Sr", "2i", 0.4054, 0.1138, 0.6255], ["Sr", "2i", 0.4657, 0.7612, 0.6229], ["Cu", "2i", 0.0668, 0.0653, 0.3763], ["Cu", "2i", 0.1869, 0.1862, 0.1255], ["Cu", "2i", 0.3218, 0.3208, 0.8793], ["Cu", "2i", 0.4394, 0.4379, 0.6271], ["O", "1a", 0, 0, 0], ["O", "2i", 0.0472, 0.7372, 0.8742], ["O", "2i", 0.1052, 0.4021, 0.8845], ["O", "2i", 0.1156, 0.1163, 0.7457], ["O", "2i", 0.168, 0.8562, 0.6223], ["O", "2i", 0.2059, 0.5153, 0.6255], ["O", "2i", 0.253, 0.2511, 0.5017], ["O", "2i", 0.3012, 0.9861, 0.3755], ["O", "2i", 0.3265, 0.6394, 0.3727], ["O", "2i", 0.3731, 0.3739, 0.2483], ["O", "2i", 0.4183, 0.1069, 0.1256], ["O", "2i", 0.4474, 0.7461, 0.1157]], "relaxed_in": "r²SCAN", "starting_structure": "a calculated one from the Materials Project", "slab": {"atoms": 94, "thickness_A": 20.9, "surface_cell": {"a": 6.83, "b": 10.11, "gamma": 105.9}}}, "values": {"mean_surface_energy_J_per_m2": null, "ionisation_energy_eV": null, "electron_affinity_eV": null}, "ground_state": {"method": "r²SCAN", "program": "dft", "energy_above_hull_meV_per_atom": 17, "magnetic_order": "antiferromagnetic"}, "notes_on_the_results": {"notes": ["The slab, or the cell that it's set against, may not have kept the crystal's state of spins and orbitals, since the slab has under a quarter of that cell's gap. So its figures are unreliable, and none is given as a value.", "The remaining notes are on the crystal's structure and ground state.", "Without a U, the gap in r²SCAN of a compound with moments on an open d shell can be several times too narrow."], "on_the_method": {"known_error": "None applies, since it gives no value."}}, "run_times": {"this_property": ["The learned potential PET-OMat, first guess at the structure, which DFT may not use (47 atoms): 10 s on 4 vCPUs (AMD EPYC).", "The learned potential PET-OMat, screening and relaxations of candidate slabs, 4 runs: from 85 s (at most 96 atoms, 1 face) to 6.7 min (at most 200 atoms, 5 faces) on 16 vCPUs, summing to 15 min.", "r²SCAN relaxation in a fixed cell, 8 runs (spin-polarised, cell with vacuum): from 91 s (47 atoms, 12 k-points, 6 steps) to 13 min (94 atoms, 24 k-points, 6 steps) on 16 vCPUs, summing to 53 min.", "r²SCAN relaxation in a fixed cell (188 atoms, 6 k-points, spin-polarised, cell with vacuum, 9 steps): 18 min on 32 vCPUs (Intel Xeon).", "r²SCAN single point, 19 runs (spin-polarised): from 40 s (94 atoms, 4 k-points, cell with vacuum) to 25 min (94 atoms, 48 k-points, cell with vacuum) on 16 vCPUs, summing to 2.6 h.", "r²SCAN single point with band energies, 6 runs (spin-polarised): from 36 s (47 atoms, 12 k-points, bands at 1 k-point) to 41 min (188 atoms, 9 k-points, bands at 14 k-points, cell with vacuum) on 16 vCPUs, summing to 97 min.", "HSE06 single point with band energies (47 atoms, 12 k-points, bands at 6 k-points, spin-polarised): 4.2 min on 32 vCPUs (Intel Xeon).", "HSE06 single point, 4 runs (spin-polarised, cell with vacuum): from 7.5 min (47 atoms, 6 k-points) to 44 min (94 atoms, 6 k-points) on 16 vCPUs (Intel Xeon), summing to 1.7 h.", "Together these used 124 vCPU-hours.", "These runs were for 4 cuts of its faces together."]}}